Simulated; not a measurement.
{"formula": "ScZn12", "space_group": "I4/mmm", "property": "surface energy and work function", "of": {"face": "(1 0 1)", "terminations": ["half a plane of Zn, with Zn at 0.29 Å and 4 Zn at 0.94 Å beneath it as cut", "half a plane of Zn, with ScZn4 at 1.25 Å beneath it as cut"]}, "method": {"name": "r²SCAN on a slab", "program": "dft", "known_error": "In our r²SCAN tests, work functions were 0.2 eV too low on average and up to 0.7 (37 faces of 16 crystals), and five elements' mean surface energies within 21% of measurement; compounds' are untested."}, "notes": ["The surface stress is rough: in our test on one face of a metal, it went from 0.8 to 1.9 N/m with the mesh and the thickness.", "The cut leaves half of one plane on each side, and a face that ends in a whole plane can have very different values.", "The cut breaks 46.0 Zn–Zn (2.53 to 3.13 Å) and 16.1 Sc–Zn (3.05 to 3.31 Å) bonds per nm², for the two new faces together.", "The slab's two sides differ, so its energy and stress are their means, and any pair of numbers is in the order of the terminations.", "The slab is bare and stoichiometric. A learned potential (PET-OMat) chose its cut and starting positions, from which r²SCAN relaxed it, with its middle held. A reconstruction may have been missed, and no other thickness was tried."], "structure": {"cell": {"a": 8.656, "c": 5.095}, "sites": [["Sc", "2a", 0, 0, 0], ["Zn", "8f", 0.25, 0.25, 0.25], ["Zn", "8i", 0.3519, 0, 0], ["Zn", "8j", 0.2858, 0.5, 0]], "relaxed_in": "r²SCAN", "starting_structure": "a measured one from the Crystallography Open Database", "slab": {"atoms": 78, "thickness_A": 13.2, "surface_cell": {"a": 6.63, "b": 13.26, "gamma": 98.5}}}, "values": {"mean_surface_energy_J_per_m2": 1.07, "work_function_eV": [4.4, 4.24], "mean_tensile_surface_stress_averaged_over_directions_N_per_m": 1.1, "outer_atoms_move_out_from_slab_middle_A": [{"Zn": -0.42}, {"Zn": -0.43}]}, "ground_state": {"method": "r²SCAN", "program": "dft", "energy_above_hull_meV_per_atom": 0, "magnetic_order": "none"}, "notes_on_the_results": {"notes": ["Relaxing forms new Zn–Zn bonds of 2.69 Å in place of severed ones.", "Another cut of this face gives 1.06 J/m², as the mean of its two sides."]}, "run_times": {"this_property": ["The learned potential PET-OMat, first guess at the structure, which DFT may not use (13 atoms): 10 s on 4 vCPUs (AMD EPYC).", "The learned potential PET-OMat, screening and relaxations of candidate slabs, 3 runs (at most 112 atoms): from 96 s (1 face) to 7.6 min (12 faces) on 16 vCPUs, summing to 12 min.", "r²SCAN relaxation in a fixed cell, 6 runs (cell with vacuum): from 31 s (52 atoms, 24 k-points, 5 steps) to 2.3 min (78 atoms, 24 k-points, 5 steps) on 16 vCPUs (AMD EPYC), summing to 7.5 min.", "r²SCAN single point, 12 runs: from 8 s (13 atoms, 11×11×11 k-mesh) to 6.8 min (78 atoms, 44 k-points, cell with vacuum) on 16 vCPUs, summing to 18 min.", "Together these used 10 vCPU-hours.", "These runs were for 6 cuts of its faces together."]}}